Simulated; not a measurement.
{"formula": "MgBr2", "space_group": "P-3m1", "property": "relaxed structure and ground state", "method": {"name": "rVV10", "program": "VASP 6.6.1", "in_general": "The crystal is relaxed with density functional theory in VASP, a plane-wave PAW code, using rVV10, a nonlocal van der Waals functional, with spin. DFT starts from a learned potential's guess (PET-MAD or PET-OMat) where that lies near the starting structure, and from the starting structure too where the guess goes far. A few collinear magnetic orders are tried wherever a moment survives, and the relaxation keeps the starting symmetry unless such an order lowers it. All this is at 0 K, for perfectly ordered crystals, without zero-point energy, spin–orbit coupling or a Hubbard U. VASP gives the energies, forces and stresses, and our own optimiser moves the atoms and the cell, with the stress corrected for the finite cutoff."}, "structure": {"cell": {"a": 3.875, "c": 6.234}, "sites": [["Mg", "1a", 0, 0, 0], ["Br", "2d", "1/3", "2/3", 0.2438]], "relaxed_in": "rVV10", "starting_structure": "a calculated one from the Materials Project", "before_relaxation": {"space_group": "P-3m1", "cell": {"a": 3.857, "c": 6.402}, "sites": [["Mg", "1a", 0, 0, 0], ["Br", "2d", "1/3", "2/3", 0.2335]]}}, "values": {"volume_Å3_per_atom": 27.02, "density_g_per_cm3": 3.77, "formation_energy_eV_per_atom": -1.513, "band_gap_eV": 3.83, "least_direct_gap_eV": 3.83, "magnetic_order": "none"}, "measured": ["Measured at an unlisted temperature: a = 3.810 Å and c = 6.260 Å (Wyckoff, Crystal Structures, volume 1, 1963; COD 9009107). The relaxed volume is 3.0% larger. Only the cell is compared, since that entry's coordinates are uncertain."], "notes_on_the_results": {"notes": ["Relaxed MgBr₂: space group P-3m1, 3 atoms in the primitive cell, 27.02 Å³ per atom, 3.77 g/cm³", "Neighbours: Mg has 6 Br at 2.70 Å [MgBr₆ octahedron]. Br has 3 Mg at 2.70 Å. The shortest Mg–Mg distance is 3.87 Å.", "The strongest bonds, judged by their lengths, form layers, and the shortest contact between those is Br–Br at 3.90 Å.", "Formation energy: −1.513 eV per atom, from hcp Mg (space group P6_3/mmc) and solid Br₂ (space group Cmce).", "Magnetism: no moments survive from a start with parallel spins.", "Band gap (rVV10): 3.83 eV, direct, at Γ."]}, "run_times": {"this_calculation": ["VASP, rVV10 single point (3 atoms, 75 k-points, spin-polarised, light settings): 15 s on 16 vCPUs (Intel Xeon).", "The learned potential PET-OMat, finite-difference Hessian to precondition DFT's relaxation, 3 runs (3 atoms): 10 s each on 4 vCPUs (AMD EPYC), summing to 30 s.", "VASP, rVV10 relaxation, 3 runs (3 atoms): from 36 s (288 k-points, 3 steps) to 51 s (75 k-points, 5 steps) on 16 vCPUs, summing to 2.2 min.", "VASP, rVV10 single point with band energies (3 atoms, 144 k-points, bands at 102 k-points): 21 s on 16 vCPUs (Intel Xeon).", "Together these used 47 vCPU-minutes."]}}